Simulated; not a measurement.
{"formula": "Th2Co17", "space_group": "R-3m", "property": "magnetocrystalline anisotropy and orbital moments", "method": {"name": "r²SCAN with spin–orbit coupling, in the projected form, by second variation, summed by tetrahedra, without the spins' canting", "program": "dft", "known_error": "On 20 ferromagnetic metals in our tests, given their measured structures and orders, it had the measured easy direction for 16 and the anisotropy constant within a factor of two for 10, but another order can reverse its sign. r²SCAN has no unique form for spins that can tilt. On 60 random magnets with small cells, in the DFT code but with smearing, older PAW data and coarser k-meshes, the spin–orbit part in its multicollinear form, which we trust less, differed from the projected form's by a median of 21%, and had the other sign for 6."}, "notes": ["The anisotropy field is 2K/M, the magnetic hardness is √(K/μ₀M²), and the bound on the energy product is for a coercivity as large as that field.", "With so heavy an element, second variation can be a third off a self-consistent result.", "The anisotropy is for 0 K, and includes the dipolar energy. We haven't tested the orbital moments against measurements.", "An element's sites are numbered as they come in the structure.", "The remaining notes are on the crystal's structure and ground state.", "r²SCAN can give a metal moments that are too large, or that the real one lacks, and can choose the wrong order."], "structure": {"cell": {"a": 8.338, "c": 12.183}, "sites": [["Th", "6c", 0, 0, 0.3431], ["Co", "6c", 0, 0, 0.095], ["Co", "9d", 0.5, 0, 0.5], ["Co", "18f", 0.2813, 0, 0], ["Co", "18h", 0.1648, 0.8352, 0.1787]], "relaxed_in": "r²SCAN", "starting_structure": "a calculated one from the Materials Project"}, "values": {"anisotropy_constant_MJ_per_m3": 1.15, "anisotropy_energy_meV_per_magnetic_atom": 0.1, "easy_axis": "c", "direction_is_clear_of_the_k_point_error": true, "anisotropy_field_T": 2.3, "magnetic_hardness_parameter": 0.95, "bound_on_the_energy_product_kJ_per_m3": 317, "spin_magnetisation_T": 1.26, "orbital_moments_μB": {"spins along c": {"Th": -0.057, "Co1": 0.071, "Co2": 0.082, "Co3": 0.101, "Co4": 0.094}, "spins along a": {"Th": -0.065, "Co1": 0.096, "Co2": 0.088, "Co3": 0.084, "Co4": 0.101}}}, "measured": ["Measured: magnetic anisotropy constant -0.53 MJ/m³ (298 K).", "Measured: saturation moment per atom 1.27 μB (Th2Zn17 type, 0 K)."], "ground_state": {"method": "r²SCAN", "program": "dft", "energy_above_hull_meV_per_atom": 0, "magnetic_order": "ferromagnetic"}, "notes_on_the_results": {"notes": ["Spin–orbit coupling is added to the collinear state by second variation. In r²SCAN the spin moments within atomic spheres are Th −0.38, Co1 1.91, Co2 1.88, Co3 1.81, Co4 1.73 μB. The magnetic atoms are taken to be those of Co1, Co2, Co3 and Co4.", "The easy axis is c. Spins at right angles to it, along a, cost 0.103 meV per magnetic atom more, so K = 1.15 MJ/m³, to within about 0.11 from the k-points and how they are summed.", "In meV per magnetic atom, the energy along a less that along c is made of +0.079 from spin–orbit coupling in second variation with smearing, +0.020 from removing the smearing and +0.004 from the dipolar fields between the atoms (without a sample's shape). Half the change in each element's spin–orbit energy is Th +0.110, Co −0.046. That splits what two elements cause together equally between them, and would add up to the first part if second order were exact.", "Orbital moments are means over a site's atoms, projected on orthogonalised (Löwdin) atomic orbitals, in second variation, and positive where parallel to the atom's spin.", "The dipolar part is summed over the spin density of the run without spin–orbit coupling. It leaves out each atom's field on itself, taking an atom to be all the points that lie nearest to it.", "In its projected form, r²SCAN sees the spin density only along the direction that is being tested, so a tilt of the spins away from that direction has no exchange field. Symmetry lets the spins cant when they lie along some of these directions. The projected form leaves out the energy of that canting, which can exceed the whole anisotropy, and reverse its sign.", "The finest k-mesh has 4,725 points. The directions' energies are summed on it by tetrahedra, which have no smearing but converge more slowly with the k-mesh. The density, the spin and orbital moments and the elements' shares have a Gaussian smearing of 0.1 eV. The PAW data and the cutoff, of 561 eV, are the defaults of the DFT code."]}, "run_times": {"this_property": ["r²SCAN single point (19 atoms, 175 k-points, spin-polarised): 44 s on 8 vCPUs (Intel Xeon).", "NumPy and SciPy, dipolar sum over the spin density: 13 s on 8 vCPUs (Intel Xeon).", "r²SCAN single point with force-theorem magnetic anisotropy, continued from the converged state, 2 runs (19 atoms, 175 k-points, spin-polarised): 7.8 min (1,400-point k-mesh for the non-self-consistent bands) and 15 min (4,725-point k-mesh for the non-self-consistent bands) on 8 vCPUs (Intel Xeon).", "Together these used 3.2 vCPU-hours."]}}